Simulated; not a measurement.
{"formula": "MoSe2", "space_group": "P6_3/mmc", "property": "Raman spectrum", "method": {"name": "harmonic modes at Γ, from force constants by displacements in r²SCAN+rVV10, and Born charges and Raman tensors by perturbation theory in r²SCAN, with Placzek's formula for a powder's areas at 532 nm and 300 K, off resonance", "program": "The DFT code, with our own scripts for the modes, their symmetries and their areas", "known_error": "In our tests on 40 insulators, half of 110 measured Raman lines were met within 1.4%, and nine in ten within 7%; the line of largest area was the one that is measured strongest in 8 of 10 crystals (whose spectra we took from memory), and no efficiency was set against a measured one."}, "notes": ["Strongest means of largest area. Widths aren't calculated, and a narrow line may stand taller.", "Only a few kinds of bond are examined in naming a mode's motion, so it may also stretch others.", "The remaining notes are on the crystal's structure and ground state.", "A real form can lie above another if it is made at high pressure or temperature. DFT can also misrank two forms, as r²SCAN puts rutile above anatase, and hcp Co above bcc."], "caution": "Some of these results are doubtful; see the notes after them.", "values": {"lines_allowed_by_symmetry": 4, "strongest_line_cm-1": 248, "strongest_line_percent_of_area": 79, "strongest_line_efficiency_1e-9_per_cm_per_sr": 3600, "total_efficiency_1e-9_per_cm_per_sr": 4600, "lines": [{"frequency_cm-1": 18, "symmetry": "E2g", "area_percent_of_strongest": null, "kinetic_energy_and_motion": "Se 62%, Mo 38%"}, {"frequency_cm-1": 169, "symmetry": "E1g", "area_percent_of_strongest": 2, "kinetic_energy_and_motion": "Se 100%"}, {"frequency_cm-1": 248, "symmetry": "A1g", "area_percent_of_strongest": 100, "kinetic_energy_and_motion": "Se 100%"}, {"frequency_cm-1": 287, "symmetry": "E2g", "area_percent_of_strongest": 25, "kinetic_energy_and_motion": "Mo 62%, Se 38%; stretches Mo–Se"}], "optical_modes_by_where_symmetry_allows_them": {"Raman": "A1g + E1g + 2E2g", "infrared": "A2u + E1u", "neither Raman nor infrared": "2B1g + B2u + E2u"}, "mean_electronic_permittivity": 12.78}, "measured": ["Measured: electronic permittivity 17.1 (2H, in the basal plane, infrared reflectivity)."], "structure": {"cell": {"a": 3.309, "c": 13.224}, "sites": [["Mo", "2b", 0, 0, 0.25], ["Se", "4f", "1/3", "2/3", 0.1248]], "relaxed_in": "r²SCAN+rVV10", "starting_structure": "a calculated one from the Materials Project"}, "ground_state": {"method": "r²SCAN+rVV10", "program": "dft", "energy_above_hull_meV_per_atom": 6, "magnetic_order": "none"}, "notes_on_the_results": {"notes": ["Its lines under 50 cm⁻¹ aren't counted among the strongest, in the shares or in the efficiencies. They lie close to the laser's own line, and their areas go nearly as the inverse square of an unsure frequency. As calculated, and in percent of the strongest line above 50 cm⁻¹, the area is 7 at 18 cm⁻¹.", "This crystal's measured lines, matched by symmetry and order, are from Nam et al. (PMC4658525).", "In the vibration at 248 cm⁻¹, with the largest move of an atom taken as 0.1 Å, the first-order changes of length include +0.07 Å for Mo–Se (2.53 Å long).", "With a least direct gap of only 1.53 eV in r²SCAN+rVV10, the Raman strengths are rough, and in our test a gap of 1.2 eV gave ZnO the wrong strongest line. They grow fast as a gap narrows, so any error in the gap shows in them, and a laser of 2.33 eV that is near the real gap, or above it, gives other strengths, by resonance.", "The lowest frequency is too near zero to tell whether the crystal would distort, since for such a vibration a real one under 20 cm⁻¹ can't be told from an imaginary one.", "A separate calculation of its harmonic spectrum, by frozen waves, found no imaginary mode at its own wavevectors.", "The remaining notes are on the crystal's structure and ground state.", "The crystal lies 6 meV per atom above another structure of this formula, one from the Materials Project in space group R3m.", "At its size, the gap in r²SCAN+rVV10 is typically 20 to 40% too narrow, by our tests, and can be under half the real one."]}, "run_times": {"this_property": ["r²SCAN+rVV10 finite-difference Γ-point phonons with their ground state (6 atoms, 128 k-points): 35 s on 4 vCPUs (Intel Xeon 6975P-C).", "r²SCAN DFPT permittivity and Born charges with their ground state (6 atoms, 128 k-points, further k-points of its own for the field's response): 27 s on 4 vCPUs (Intel Xeon 6975P-C).", "r²SCAN DFPT Raman tensors and χ⁽²⁾ with their ground state (6 atoms, 98 k-points, 243-point k-mesh for the density and further k-points of its own for the field's response): 76 s on 16 vCPUs (AMD EPYC).", "Together these used 24 vCPU-minutes."]}}